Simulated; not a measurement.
{"step": "Mo(CH2CHCH2)Cp(CO)2* → Mo(CH2CHCH2)Cp(CO)* + CO*", "covered_by": "O*, 18 in the cell, or 10.8 a nm²", "abbreviations": {"Cp": "cyclopentadienyl, C5H5"}, "face": "Mo(321)", "about": "Part of a network of reactions for the thermal atomic layer deposition of Mo on itself. The slab was cut from the crystal at rev-vdW-DF2's lattice (a = 3.149 Å), and is 8.2 Å thick, with its lowest 45% of atoms held. It has narrow (110) terraces, between close-packed steps. In rev-vdW-DF2's tests of this slab with Cl, CO and an adatom, a finer k-mesh than the energies' moved an energy of adsorption by up to 0.02 eV (0.9%), a wider cell (where the site was the same) by 0.010 eV (0.5%), and more held layers by 0.007 eV (0.4%), where the percentages are of those energies' mean size.", "method": "Plane-wave PAW DFT in our DFT code. rev-vdW-DF2 made the structures and vibrations, from starts that learned potentials proposed, and r²SCAN+rVV10, optB88-vdW and RPBE are single points on those structures. optB88-vdW is close kin to rev-vdW-DF2, so their agreement shows little. RPBE has no dispersion, so it binds large fragments too weakly, to the slab and to each other. A star marks what is adsorbed. Energies are electronic, with no zero-point energy unless they say so. PET-MAD ran with D3 dispersion. The slab is Mo99, with its lowest 45 atoms held, in a cell of 1.67 nm² by 25 Å, with a dipole correction. Its k-mesh is 2×2 shifted for structures and 2×2 shifted for energies, which are extrapolated from a Gaussian smearing of 0.2 eV. Each energy had a search for lower electronic states. rev-vdW-DF2's also tested for a magnet, and the other methods have spin only where it found one. In a bond or a structure the slab's atoms are marked (s) and the layer's (l), and z is from the slab's highest atom under the layer alone. Atoms count as bonded within 1.22 times the sum of their covalent radii plus 0.1 Å, and hollows of different stacking aren't told apart. Wavenumbers are with the slab held still, so by the reduced mass the stretch of a bond to one of its atoms is too low, by up to about half where that atom is much the lighter. The layer is held still too, so the stretch of a heavy atom's bond to one of its light atoms can be several times too low. The layer's copies are spectators, and whatever the equation names is added to them. Every structure has that same count, which stay whole on the slab but are arranged anew, and its energy is taken against the layer alone, as its own search arranged it, which needn't be the lowest way. What is added can squeeze the spectators into the rest of a small cell, which can cost more than on a wide face at this coverage. Only a metal atom that is added, bare or in a complex, may bond to spectators, and not if one of its ligands is their like. Any other bond to one counts as another species, and so as another step. Whether such a layer would form, or last at a process's temperature, isn't tested here. Each reactant and product is at its lowest found, in a cell of its own with the whole layer. But Mo(CH2CHCH2)Cp(CO)2* was sought by landing the free molecule, so a lower form may lie behind a barrier. A path may pass through such a form, and the values still count from the given one.", "the_layer_alone_in_rev-vdW-DF2": {"copies_by_their_bonds": {"O to 3 Mo": 18}}, "search": "The learned potential PET-MAD began 18 scans and 40 guesses with the bonds half made, tried tops in 64 further arrangements of the spectators, and refined the lowest. A further search put DFT's top on the clean face among the spectators. Another search began from a low pose of Mo(CH2CHCH2)Cp(CO)2* that DFT had relaxed. DFT tried only the lowest few paths, and a lower one may exist. Moves between sites, of the spectators too, are taken to be faster than the step.", "known_errors": ["Against 15 barriers of small molecules on Ru, Rh, Ir and NiAl, derived from measurements (three are those of functionals that match molecular beams, one of them RPBE), the mean absolute error was 0.41 eV (46% of the mean size) in rev-vdW-DF2, 0.50 (55%) in r²SCAN+rVV10, 0.35 (39%) in optB88-vdW and 0.16 (18%) in RPBE. On average rev-vdW-DF2 put the 7 from the gas 0.56 eV (77%) too low, the 5 splittings on the surface 0.29 eV (31%) too low and the 3 recombinations 0.28 eV (22%) too high. In rev-vdW-DF2, 29 differences between them of over 0.2 eV (0.87 on average) were 58% off, and 86% had the right sign. So rev-vdW-DF2 missed our pass mark (0.2 eV and 25%, with differences under 50% off and 85% right in sign). RPBE met it. Trends between faces are barely tested. No measured case had a halogen, a precursor or a large ligand, or was on Mo or a silicide.", "In all 26 whole reactions that were checked against tabulated enthalpies (of metal halides, carbonyls and RuO₄), all four methods put the way from the gaseous precursor to the film too far uphill, by a mean 1.6 to 1.9 eV a molecule (47% to 57% of the mean size). Their spread doesn't show this error, and how it's shared among the steps is unknown.", "That check is of clean faces. Among spectators only two values were checked, water's binding among O on Ru and CO's barrier to burning among O on Rh (with 0.44 of a layer, against the measured 0.5), and the mean absolute error was 0.18 eV (20% of the mean size) in rev-vdW-DF2, 0.33 (37%) in r²SCAN+rVV10, 0.18 (21%) in optB88-vdW and 0.27 (30%) in RPBE. These are too few for a pass.", "A lower arrangement may exist. A fragment that is no step's reactant has seldom had such a start.", "Of 161 random states and tops on covered faces, a search twice as long from another seed found one lower by over 0.1 eV for 29 (18%), by 1.12 eV at most, and only a higher one for 25. It found one for 1 of the 2 that had none.", "In 14 random cases with no spin in the narrower cells, VASP's r²SCAN+rVV10 gave the saddles' heights over their two ends within 0.008 eV of this program's on average (1.0% of their mean size), and 0.04 eV at worst."], "outcome": "The top is a saddle that was converged on DFT's forces, with a negative curvature along its mode. DFT relaxations from its two sides gave the structures before and after it. Those could stop at 0.05 eV/Å, so either may be a shelf and no true minimum.", "top_above_the_reactants_eV": {"covered": {"rev-vdW-DF2": 1.35, "r²SCAN+rVV10": 1.14, "optB88-vdW": 1.7, "RPBE": 3.25, "range": "2.11 eV, 113% of their mean size (0.56 eV without RPBE)"}, "clean": {"rev-vdW-DF2": 0.5, "r²SCAN+rVV10": 0.5, "optB88-vdW": 0.46, "RPBE": 0.37}}, "top_above_the_free_molecule_eV": {"covered": {"rev-vdW-DF2": 0.51, "r²SCAN+rVV10": 0.1, "optB88-vdW": 0.63, "RPBE": 3.55, "range": "3.45 eV, 288% of their mean size (0.53 eV without RPBE)", "signs": "agree"}, "clean": {"rev-vdW-DF2": -5.19, "r²SCAN+rVV10": -5.85, "optB88-vdW": -4.72, "RPBE": -1.98}}, "rise_of_the_top_from_the_clean_face_eV": {"rev-vdW-DF2": 5.7, "r²SCAN+rVV10": 5.96, "optB88-vdW": 5.35, "RPBE": 5.53, "range": "0.61 eV, 11% of their mean size (0.61 eV without RPBE)", "signs": "agree"}, "rates": {"about": "By transition-state theory, at kT/h over the highest in free energy of the top and the two sides, with no tunnelling, diffusion or count of equivalent paths. Where two fragments meet, a constant is per site, and is to be multiplied by both coverages. The adsorbate's atoms vibrate harmonically on a rigid slab, with imaginary modes and those under 50 cm⁻¹ raised to that, which understates the entropy of what is loosely bound. They leave out the layer's own vibrations and the entropy of its arrangements. The products apart have no energy here, so no rise to them is counted.", "°C": [200, 300, 400], "forward": {"rev-vdW-DF2_zero_point_change_to_the_top_eV": -0.17, "rev-vdW-DF2_prefactor_over_the_top_at_300_°C_per_s": "5.1e+09", "log10_rate_constant_per_s": {"rev-vdW-DF2": [-2.9, -0.7, 0.9], "r²SCAN+rVV10": [-0.6, 1.2, 2.5], "optB88-vdW": [-6.5, -3.7, -1.7], "RPBE": [-23.1, -17.4, -13.4], "range": [22.5, 18.6, 15.9], "range_without_RPBE": [5.9, 4.9, 4.2]}}, "from_the_gas": {"about": "Of an ideal gas that is trapped at every collision, and then either leaves or takes this step, on 15 sites a nm². It assumes a free way to where the path begins, which may be a ready hole in the layer, so the real chance may be orders of magnitude lower.", "collisions_per_site_and_s_at_10_Pa": [5000.0, 4600.0, 4200.0], "log10_chance_per_collision_if_the_way_in_is_free": {"rev-vdW-DF2": [-12.9, -12.0, -11.4], "r²SCAN+rVV10": [-8.5, -8.4, -8.3], "optB88-vdW": [-14.2, -13.1, -12.3], "RPBE": [-45.2, -38.7, -34.1], "range": [36.7, 30.3, 25.8], "range_without_RPBE": [5.7, 4.7, 4.0]}}}, "in_rev-vdW-DF2": {"apart": {"Mo(CH2CHCH2)Cp(CO)2*": "O to 1 Mo"}, "along_the_path": {"before": {"eV_against_the_top_on_the_structures_mesh": -0.75, "parting_Mo1–C20_Å": 2.12, "bonded": "Mo to 4 Mo; C to 1 Mo (×3); C to 2 Mo (×2); C to 3 Mo (×2); O to 3 Mo; O to 2 Mo; Mo to a spectator's O"}, "top": {"eV_against_the_top_on_the_structures_mesh": 0.0, "parting_Mo1–C20_Å": 3.37, "bonded": "Mo to 4 Mo; C to 1 Mo (×2); C to 2 Mo (×3); C to 4 Mo; O to 1 Mo; C to 3 Mo; O to 3 Mo; Mo to a spectator's O"}, "after": {"eV_against_the_top_on_the_structures_mesh": -0.06, "parting_Mo1–C20_Å": 3.77, "bonded": "Mo to 4 Mo; C to 1 Mo (×2); C to 2 Mo (×3); C to 4 Mo; O to 1 Mo; C to 3 Mo; O to 3 Mo; Mo to a spectator's O"}}, "at_the_top": {"bonds_to_the_slab_Å": {"Mo1–Mo(s)": [2.54, 2.88, 2.93, 3.14], "C10–Mo(s)": [2.24], "C12–Mo(s)": [2.44, 2.7], "C14–Mo(s)": [2.21], "C16–Mo(s)": [2.37, 2.54], "C18–Mo(s)": [2.36, 2.47], "C20–Mo(s)": [2.05, 2.13, 2.44, 2.67], "O21–Mo(s)": [2.17], "C22–Mo(s)": [2.19, 2.23, 2.35], "O23–Mo(s)": [2.16, 2.25, 2.53]}, "own_bonds_Å": {"Mo1–C2": 2.35, "Mo1–C5": 2.36, "C2–C5": 1.41, "Mo1–C7": 2.39, "C5–C7": 1.4, "Mo1–C10": 2.4, "Mo1–H11": 2.12, "C10–C12": 1.48, "C12–C14": 1.43, "C14–C16": 1.46, "C10–C18": 1.47, "C16–C18": 1.49, "C20–O21": 1.27, "Mo1–C22": 1.95, "C22–O23": 1.34}, "bader_charge_e": -2.12, "bader_charges_e": {"Mo1": 1.2, "C2": -0.21, "C5": -0.09, "C7": -0.17, "C10": -0.3, "C12": -0.22, "C14": -0.19, "C16": -0.26, "C18": -0.24, "C20": 0.03, "O21": -1.06, "C22": -0.22, "O23": -1.06}, "work_function_eV": {"the_layer_alone": 5.27, "with_it": 5.11}, "wavenumbers_cm-1": "64 72 93 122 170 179 184 190 209 231 234 245 252 259 270 322 328 354 360 380 383 404 452 460 480 530 558 573 698 721 731 740 754 832 846 852 882 897 901 919 942 958 1003 1011 1015 1043 1083 1142 1198 1212 1224 1228 1263 1305 1320 1320 1383 1450 1510 2780 3014 3035 3044 3067 3080 3090 3097 3117 3132", "to_the_nearest_spectators_Å": ["Mo1–O(l) 2.04", "H13–O(l) 2.22", "H17–O(l) 2.34"], "structure_Å": "Mo1 0.00 0.00 1.64; C2 1.53 -1.13 3.02; H3 1.63 -2.21 2.91; H4 2.45 -0.57 2.87; C5 0.51 -0.62 3.86; H6 -0.21 -1.34 4.27; C7 0.19 0.73 3.90; H8 -0.72 1.07 4.41; H9 0.96 1.49 3.74; C10 -2.05 -1.24 1.78; H11 -1.61 -0.84 2.73; C12 -1.57 -2.54 1.26; H13 -0.56 -2.92 1.43; C14 -2.68 -3.44 1.18; H15 -2.64 -4.52 1.29; C16 -3.88 -2.64 1.38; H17 -4.78 -3.14 1.76; C18 -3.51 -1.27 1.84; H19 -4.06 -0.80 2.66; C20 2.19 -1.89 -0.09; O21 3.01 -2.07 0.86; C22 1.51 1.05 1.01; O23 2.82 1.34 1.02; Mo(s) 1.83 0.04 -0.91; Mo(s) -0.41 -1.36 -0.87; Mo(s) -2.51 0.23 0.15; Mo(s) -0.26 1.88 -0.05; Mo(s) -2.73 -2.64 -0.88; Mo(s) -4.90 -1.06 -0.06; Mo(s) 1.69 -3.00 -1.75; Mo(s) 4.05 -1.57 -1.62; Mo(s) 3.92 -3.91 0.16; Mo(s) 2.06 3.14 0.09; Mo(s) 4.20 1.40 -0.75; O(l) -1.50 1.38 1.49; O(l) -0.29 -4.82 0.31; O(l) -6.38 -4.29 0.50"}}, "notes": ["Mo(CH2CHCH2)Cp(CO)2* is bound differently on the clean face (Mo to 6 Mo; C to 3 Mo (×3); H to 1 Mo (×3); C to 1 Mo (×6); C to 2 Mo; O to 1 Mo (×2)), so the two faces' values are of unlike states.", "In RPBE the reactant lies above the free molecule at this structure, so barriers and rates from that state mean little there."], "doubts": ["Some of these results are doubtful; see the notes after them."], "notes_on_the_results": {"doubts": ["In rev-vdW-DF2 1 of 5 starts of Mo(CH2CHCH2)Cp(CO)2* didn't stay as they were. The lowest of those became Mo(CH2CHCH2)(CO)2* + (Cp)*, 2.06 eV above the given state, which may be short-lived.", "On PET-MAD 8 of 56 starts of Mo(CH2CHCH2)Cp(CO)2* broke up, so it may split where it reaches the slab, as most of those starts put it in a ready hole in the layer. Its state is only the lowest that stayed whole.", "Mo(CH2CHCH2)Cp(CO)2* on the clean face has a ring that lies on the slab, and holds its Mo by only one carbon, so it's well on the way to splitting.", "In rev-vdW-DF2 1 of 5 starts of Mo(CH2CHCH2)Cp(CO)2* on the clean face didn't stay as they were. The lowest of those became MoCp(CO)2* + CH2CHCH2*, 0.60 eV above the given state, which may be short-lived.", "On a rigid slab the saddle has no imaginary mode, so its lowest one is left out of the rates."]}, "run_times": ["a search for a fragment's layers with the learned potential PET-MAD (139 atoms): 3,742 s on 16 vCPUs (AMD EPYC).", "anneals by molecular dynamics, and relaxations with a learned potential, and not DFT (117 atoms): 138 s on one shared H100.", "relaxations with a learned potential, and not DFT (117 atoms): 1 s on one shared H100.", "rev-vdW-DF2 relaxation of a slab in our DFT code, 4 runs (117 atoms): 170 to 453 s each on 16 vCPUs (AMD EPYC, Intel Xeon).", "rev-vdW-DF2 single point on a slab in our DFT code, with a search for lower electronic states, 3 runs (117 to 140 atoms): 55 to 1,098 s each on 16 vCPUs (AMD EPYC, Intel Xeon).", "a search for a fragment's poses with the learned potential PET-MAD (122 atoms): 4,320 s on 16 vCPUs (Intel Xeon).", "a search for a step's saddles with the learned potential PET-MAD, 4 runs (122 to 140 atoms): 1,934 to 3,422 s each on 16 vCPUs (AMD EPYC).", "a search for a fragment's poses among spectators with the learned potential PET-MAD (140 atoms): 3,050 s on 16 vCPUs (Intel Xeon).", "rev-vdW-DF2 search for a saddle and its ends in our DFT code, with the learned potential PET-MAD choosing the steps, 3 runs (140 atoms): 1,299 to 2,610 s each on 16 vCPUs (AMD EPYC, Intel Xeon).", "r²SCAN+rVV10 single point on a slab in our DFT code, with a search for lower electronic states, 2 runs (117 to 140 atoms): 299 to 799 s each on 16 vCPUs (AMD EPYC, Intel Xeon).", "optB88-vdW single point on a slab in our DFT code, with a search for lower electronic states, 2 runs (117 to 140 atoms): 70 to 81 s each on 16 vCPUs (AMD EPYC).", "RPBE single point on a slab in our DFT code, with a search for lower electronic states, 2 runs (117 to 140 atoms): 73 to 129 s each on 16 vCPUs (AMD EPYC, Intel Xeon).", "rev-vdW-DF2 force constants of an adsorbate by finite differences in our DFT code, 4 runs (140 atoms): 1,186 to 3,936 s each on 16 vCPUs (AMD EPYC, Intel Xeon)."]}